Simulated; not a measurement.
{"what": "Modifying a surface, as before an etch: added S, on bare NiAl(110)", "coverage": "1 S atom in the cell, which is 1.1 per nm², or 1/8 for each (1×1) cell of the unreconstructed face", "series": "The coverage changes, through 1, 4, 8, 12 and 16 in the cell.", "method": "Plane-wave PAW DFT in our DFT code, with a smooth cutoff centred on 570 eV, a Γ-centred 3×3 mesh, a dipole correction, and Gaussian smearing of 0.2 eV, extrapolated to zero. Slabs and gases were relaxed in r²SCAN+rVV10. RPBE and rev-vdW-DF2 are single points on the r²SCAN+rVV10 structures and lattice, and of those only rev-vdW-DF2 has dispersion. The cell keeps the untreated lattice, so a modified layer can be strained. Energies have no zero-point, thermal or spin–orbit terms, and none is a barrier. Each slab's energy had a search for lower electronic states, spin-polarised ones included. Each gas is the lowest of a few shapes, in each functional's own lowest spin, which needn't be the measured ground state.", "starting_surface": "Al₃₂Ni₃₂, over 92.4 Å². The slab was cut from the bulk crystal, with 4 atomic layers. The lowest 2 are held at the bulk's places.", "search": "Basin hopping with short anneals, on the learned potentials PET-MAD-XS and PET-MAD-S (1.6), which have no spin, tried 6,199 structures, with the added atoms on the surface, in its bonds and beneath it. The lowest structures with other added elements were also tried here, first on a learned potential. The surface's own atoms could move, but none was added or lost. A structure didn't count if a molecule had come off, if two like added atoms had bonded, if one lay among the held atoms, or if it stood over 6 Å above the starting top. DFT calculated 3 of them and relaxed 1, with PET-MAD-S choosing the optimiser's steps. DFT ranked them without spin, apart from the few that had a search for lower states. The lowest in this cell needn't be the real surface's form, nor one that it can reach.", "known_errors": "This kind's check against measurements passed for structures, and missed for energies and levels. In r²SCAN+rVV10, 25 bond lengths of adatoms on metals, Si and Ge were off by a mean 1.3% (0.03 Å), and the commonest site was right in all 30 layers, though for I on Ni(100) the lowest structure was a rebuilt one, and not the measured overlayer. It overbound H, O, Cl and I on metals by a mean 12% of the bond to the free atom (0.41 eV in 14 cases, against a mark of 8%), and by 28% in the four with a halogen. On those 14, rev-vdW-DF2 erred by 12% and RPBE by 5%. They take the lowest calculated coverage, which can be below the measured one. In r²SCAN+rVV10, eight changes of a work function, ionisation energy or electron affinity were off by a mean 38% (0.51 eV, against a mark of 25%), and 11 of 12 measured signs were right. The largest error was 87% (2.6 eV), for O on diamond, where the search found a rebuilt layer that the real surface needn't have. Against nine measured enthalpies of reactions among main-group gases, the bare electronic energies were off by a mean 2% (0.16 eV) in r²SCAN+rVV10, 8% in RPBE, 5% in rev-vdW-DF2 and 2% in HSE06. Against four of tungsten's fluorides, which also lack spin–orbit coupling, r²SCAN+rVV10 overbound by a mean 7% (0.9 eV). Removal energies haven't been checked against measurements, and aren't etch rates. They can jump by several eV between coverages, with how well the hole heals. Of about 1,600 whose remaining atoms another calculation also reached, a fifth were over 10% lower with the rest in its lowest known form. RPBE's removal energies can be far below the others'. In one test each on Si, TiN and HfO₂, relaxing the slabs in RPBE at its own volume raised them by 1, 5 and 19% (up to 0.65 eV), which closed under a fifth of that difference. A second search, twice as hard and from another seed, ended over 0.05 eV a cell above or below the first in 3 of 78 plain overlayers, and in 33 of 76 rebuilt layers. Those 33 differed by a median 3% of the mean reaction energy (0.04 eV), and four by over 10%. On the same structures and one k-point, VASP differed from our DFT code by a mean 0.7% in both 173 reaction energies (0.01 eV) and 100 removal energies (0.03 eV).", "lowest_structure_in_r²SCAN+rVV10": "The added atoms lie on the surface, and break none of its back bonds.", "reaction_energies_eV (negative is downhill)": [{"reaction": "1/2 S₂(g) → S(surface)", "mean_from_the_starting_surface": {"r²SCAN+rVV10": -2.67, "RPBE": -1.99, "rev-vdW-DF2": -2.46}, "methods_on_its_sign": "they agree"}, {"reaction": "S(g) → S(surface)", "mean_from_the_starting_surface": {"r²SCAN+rVV10": -5.1, "RPBE": -4.33, "rev-vdW-DF2": -4.92}, "methods_on_its_sign": "they agree"}, {"reaction": "H₂S(g) → S(surface) + H₂(g)", "mean_from_the_starting_surface": {"r²SCAN+rVV10": -1.85, "RPBE": -1.23, "rev-vdW-DF2": -1.7}, "methods_on_its_sign": "they agree"}], "taking_off_an_atom": {"about": "The energy to take one atom of the surface into the gas, alone or with ligands from within 5 Å. PET-MAD-S ranked up to 12 unlike atoms that have enough within that reach, mostly with only their own and the nearest others, and DFT relaxed what the easiest of those left behind. That had no further search, so each value is an upper bound on its reaction's energy in this cell. A lone atom was taken from a modified site. Bonds and moves are net changes, since a like atom can drop into the hole. Only these products were tried.", "from_this_surface": [{"leaves_as": "Ni(g)", "its_unpaired_electrons_in_r²SCAN+rVV10": 2, "energy_eV": {"r²SCAN+rVV10": 5.73, "RPBE": 4.98, "rev-vdW-DF2": 5.73}, "methods_on_the_sign": "they agree", "bonds_cut": {"Al–Ni": 6, "Ni–S": 1}, "atoms_tried": 1, "largest_move_of_the_rest_Å": 0.14}], "from_the_starting_surface": [{"leaves_as": "Ni(g)", "its_unpaired_electrons_in_r²SCAN+rVV10": 2, "energy_eV": {"r²SCAN+rVV10": 5.87, "RPBE": 5.21, "rev-vdW-DF2": 5.91}, "methods_on_the_sign": "they agree", "bonds_cut": {"Al–Ni": 6}, "atoms_tried": 1, "largest_move_of_the_rest_Å": 0.11}]}, "the_modified_layer": {"about": "All in r²SCAN+rVV10, as means over each group. For the surface's own atoms, two numbers are the values before and after the modification. Bonds are judged by distance. A back bond joins two of the starting surface's atoms, other than H and terminal groups, and counts as broken once it's 25% longer or another atom has gone into it. ICOHP (more negative for a stronger covalent bond, and not a bond energy) and the bond order ICOBI come from our DFT code's own, still provisional projection, and compare only between bonds of the same elements. Bader's charges are left out where their basins are in doubt. Löwdin's depend on the projection, and show only trends.", "added_atoms": [{"atoms": "1 S, bonded to 2 Al and 2 Ni", "height_over_those_Å": 1.45, "Bader_charge_e": -1.16, "Löwdin_charge_e": -0.27, "S–Ni": {"length_Å": 2.241, "ICOHP_eV": -1.79, "ICOBI": 0.27}, "S–Al": {"length_Å": 2.427, "ICOHP_eV": -4.3, "ICOBI": 0.6}}], "lowest_and_highest_added_atom_over_the_starting_top_Å": [1.4, 1.4], "mean_distance_to_the_nearest_like_added_atom_Å": {"S": 9.9}, "the_surface's_atoms": [{"atoms": "2 Al, bonded to 1 S of the added atoms", "rise_Å": 0.03, "Bader_charge_e": [1.51, 1.75], "change_of_Löwdin_charge_e": 0.14, "back_bonds_an_atom": {"before": 6.0, "kept": 6.0}, "kept_back_bonds": {"to": "Ni", "length_Å": [2.508, 2.535], "ICOHP_eV": [-1.42, -1.22], "ICOBI": [0.242, 0.202]}}, {"atoms": "2 Ni, bonded to 1 S of the added atoms", "rise_Å": 0.07, "Bader_charge_e": [-1.81, -1.4], "change_of_Löwdin_charge_e": 0.02, "back_bonds_an_atom": {"before": 6.0, "kept": 6.0}, "kept_back_bonds": {"to": "Al", "length_Å": [2.448, 2.483], "ICOHP_eV": [-1.56, -1.38], "ICOBI": [0.263, 0.228]}}], "broken_back_bonds_in_the_cell": 0}, "levels_eV": {"work_function_before_and_after": {"r²SCAN+rVV10": [4.87, 4.93], "RPBE": [4.62, 4.68], "rev-vdW-DF2": [4.89, 4.95]}, "its_change": {"r²SCAN+rVV10": 0.06, "RPBE": 0.06, "rev-vdW-DF2": 0.07}}, "other_structures": {"others_that_r²SCAN+rVV10_relaxed_to_within_0.01_to_0.2_eV_a_cell": 0}, "structure": {"about": "Relaxed in r²SCAN+rVV10, in Cartesian Å, and without its 32 deepest atoms.", "cell": [[11.43, 0.0, 0.0], [-5.715, 8.082, 0.0], [0.0, 0.0, 26.0]], "added": ["S 1.43 0.00 9.54"], "others": ["Al -4.29 6.08 8.16", "Al 1.43 2.00 8.16", "Al 7.14 2.04 8.14", "Al 1.43 6.04 8.14", "Al -1.37 6.03 8.12", "Al 4.23 6.03 8.12", "Al 9.94 2.05 8.12", "Al 4.35 2.05 8.12", "Ni 11.22 0.00 8.01", "Ni 3.07 0.00 8.01", "Ni 5.74 4.07 7.93", "Ni -2.88 4.07 7.93", "Ni 2.84 4.01 7.93", "Ni 0.02 4.01 7.93", "Ni 5.77 0.00 7.93", "Ni 8.52 0.00 7.93", "Al 1.43 0.00 6.08", "Ni 0.01 2.01 6.04", "Ni -2.86 6.08 6.04", "Ni 2.85 2.01 6.04", "Ni 5.72 6.08 6.04", "Al 4.29 4.04 6.03", "Al -1.43 4.04 6.03", "Al 7.14 4.06 6.02", "Al 1.43 4.03 6.02", "Al 9.98 0.00 6.02", "Al 4.31 0.00 6.02", "Al 7.14 0.00 6.02", "Ni 5.73 2.04 6.00", "Ni 2.84 6.04 6.00", "Ni 8.56 2.04 6.00", "Ni 0.02 6.04 6.00"]}, "run_times": ["r²SCAN+rVV10 relaxation of the starting surface in our DFT code, with other functionals' single points (64 atoms): 1,199 s on 16 vCPUs (AMD EPYC).", "r²SCAN+rVV10 relaxations of a gas in our DFT code, with other functionals' single points, 5 runs (1 to 3 atoms): 29 to 671 s each on 8 vCPUs (AMD EPYC).", "relaxations with the treatment undone, on the learned potential PET-MAD-S (1.6): 21 s on 32 vCPUs (Intel Xeon).", "r²SCAN+rVV10 relaxations of the surfaces that products leave behind, in our DFT code, with other functionals' single points, 2 runs (63 to 64 atoms): 472 to 813 s each on 32 vCPUs (AMD EPYC, Intel Xeon).", "basin hopping on the learned potentials PET-MAD-XS and PET-MAD-S (1.6), 2 runs (65 atoms): 365 to 502 s each on 16 vCPUs (AMD EPYC, Intel Xeon).", "r²SCAN+rVV10 relaxations of a coverage's candidates in our DFT code, with other functionals' single points (65 atoms): 543 s on 32 vCPUs (AMD EPYC).", "relaxations with a learned potential, and not DFT (65 atoms): 1 s on one shared H100."]}